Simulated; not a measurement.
{"title": "On bare bixbyite Y₂O₃(111), PCl₃ hands one Cl to one Y atom, while the rest of it bonds to an O atom", "sort": "barrier of a ligand's transfer to an oxide", "process": "A model of a step in thermal atomic layer etching. Materials and reagents are varied systematically, so this pair needn't be a known or workable etch.", "equation": "O* + PCl₃ → O–PCl₂* + Cl*", "notation": "A star marks what is bound to the surface. Each gas is the one written molecule, though some would condense or form dimers, as those of Al and Ga do strongly.", "surface": "bare bixbyite Y₂O₃(111). The reacting atom is one of the top Y atoms, chosen for its low coordination. It starts with 5 O as neighbours. Only paths that hand the ligand to that atom were searched.", "series": [{"series": "On oxides, PCl₃ hands one Cl to a metal atom, while the rest of it bonds to an O atom", "what_changes": "the surface", "here": "bare bixbyite Y₂O₃(111)"}, {"series": "On the (111) face of a bixbyite oxide, PCl₃ hands one Cl to a metal atom, while the rest of it bonds to an O atom", "what_changes": "the compound", "here": "Y₂O₃"}, {"series": "On bare bixbyite Y₂O₃(111), a reagent hands one Cl to one Y atom, while the rest of it bonds to an O atom", "what_changes": "the reagent", "here": "PCl₃"}], "method": {"slab": "The slab was cut from the bulk crystal, with 3 trilayers, of which the lowest is held. Its back is bare and relaxed. For this record DFT relaxed all but the 40 held atoms of the slab's 120 (Y₄₈O₇₂), in a periodic cell of 14.97 by 14.97 Å at 120° (1.94 nm²) that is 25 Å high.", "dft": "Plane-wave PAW DFT, with a cutoff of 540 eV (around which the plane waves fade out), the Γ point alone, Gaussian smearing of 0.02 eV and a dipole correction. Each gas is one molecule in a box, at the same cutoff. Structures were converged on r²SCAN+rVV10's own forces, to 0.03 eV/Å unless a doubt says otherwise, by our optimiser, in which a learned potential only chooses the next point. Each energy is then a single point with a search for lower electronic states, magnetic ones included. The values in HSE06-D3(BJ), rev-vdW-DF2, RPBE and ωB97M-V are such single points on r²SCAN+rVV10's structures, and not those methods' own minima or saddles. RPBE has no dispersion term, so can put a state that dispersion binds, as it does a large adsorbed molecule, far too high. The values on a finer k-mesh are single points on the same structures.", "search": "Paths were searched with the potential PET-MAD (PET-MAD-S 1.6, learned from r²SCAN without spin), with D3(BJ) added. From 24 choices of reacting atoms it relaxed 224 poses with the bonds half made, tried to climb from 33 of them to saddles, and drove the bonds from 52 other starts, and found 11 paths, repeats included. The choices were of these sorts: P goes to a bridging O of the same Y atom; P goes to a bridging O that isn't bonded to that Y atom. 2 of the lowest paths were then tried in DFT. The record gives one that runs downhill from the gas if there is one, and otherwise the lowest, preferring those without side reactions. Each saddle has a negative curvature in DFT, and was followed down on both sides. A lower path, or another reaction altogether, may exist. The chosen path began with the reagent's centre already on the anion, so DFT also sought the way there, by drawing that bond apart.", "zero_point_terms": "They are harmonic, from the vibrations of 12 atoms at and around the reacting bonds, with all the others held.", "warnings": "The optimiser's points go through the program's interface for dynamics, which can warn of a trajectory's energy whenever the search jumps to an unrelated structure. A real change of electronic state at a given structure shows against its single point, and is then listed as a doubt."}, "known_errors": ["This sort of step hasn't been checked against measurements on surfaces.", "A search with twice the effort and another seed led DFT to a highest saddle or a product over 0.1 eV lower in 8 of 28 repeated cases (by up to 1.19 eV), and to another sort of outcome in 3. On bare oxides alone, it found a lower one in 4 of 7. A finer k-mesh changed 14 cases' energies by 0.003 eV on average (0.4% of their mean size), and by at most 0.01.", "Molecules and crystals passed our check of the changes between like cases, against measured or tabulated enthalpies, which include the vibrations that these energies lack. r²SCAN+rVV10's mean errors, with their shares of the enthalpies' mean size, were 0.17 eV (5%) for 19 sublimations of halides, 0.10 eV (9%) for 13 gaseous dimers and adducts, 0.31 eV (33%) for 9 gas reactions that each exchange two to four F for Cl (half of it from InF₃ alone) and 0.33 eV (35%) for 4 reactions that form gaseous acetylacetonates. In the first two groups its values mostly lie above the enthalpies. On r²SCAN+rVV10's structures the four shares were 4, 8, 50 and 52% in HSE06-D3(BJ); 11, 10, 39 and 46% in rev-vdW-DF2; 43, 42, 41 and 53% in RPBE; 4, 5, 35 and 24% in ωB97M-V.", "Energies are electronic ones, extrapolated to no smearing, with no zero-point, thermal or entropy terms and no spin–orbit coupling. They hold for this slab and coverage, and the slab's size wasn't varied for this case.", "Products in which the halogen has also taken the site of one of the surface's O weren't sought, so the series leave out the few that turned up. "], "doubts": ["Some of these results are doubtful; see the notes after them."], "reacting_bonds": {"site_and_mechanism": "P goes to a bridging O of the same Y atom", "bonds_to_form": ["Cl124–Y106", "P121–O109"], "bonds_to_break": ["P121–Cl124"], "bonds_free_to_break_or_stay": ["O109–Y106"]}, "outcome": "One saddle was found on the path.", "values": [{"quantity": "barrier", "definition": "The energy of the saddle less that of the path's start.", "eV": {"r²SCAN+rVV10": 0.14, "HSE06-D3(BJ)": 0.2, "rev-vdW-DF2": 0.12, "RPBE": 0.16, "ωB97M-V": 0.18, "r²SCAN+rVV10 on a finer k-mesh": 0.14}, "agreement": "The slab's 4 methods with dispersion span 0.08 eV, or 57% of r²SCAN+rVV10's value.", "zero_point_term_to_add_eV": {"r²SCAN+rVV10": -0.01}}, {"quantity": "saddle's energy from the gas", "definition": "The energy of the saddle less that of the reactants apart. It's negative where the saddle lies below the gas's level.", "eV": {"r²SCAN+rVV10": -0.89, "HSE06-D3(BJ)": -1.08, "rev-vdW-DF2": -0.69, "RPBE": 0.25, "ωB97M-V": -0.77, "r²SCAN+rVV10 on a finer k-mesh": -0.89}, "agreement": "The slab's 4 methods with dispersion agree on the sign, and span 0.39 eV, or 44% of r²SCAN+rVV10's value. RPBE, without dispersion, has the opposite sign to r²SCAN+rVV10.", "zero_point_term_to_add_eV": {"r²SCAN+rVV10": 0.01}}, {"quantity": "reverse barrier", "definition": "The energy of the saddle less that of the path's end.", "eV": {"r²SCAN+rVV10": 2.81, "HSE06-D3(BJ)": 2.81, "rev-vdW-DF2": 2.6, "RPBE": 2.53, "ωB97M-V": 3.01, "r²SCAN+rVV10 on a finer k-mesh": 2.81}, "agreement": "The slab's 4 methods with dispersion span 0.41 eV, or 15% of r²SCAN+rVV10's value.", "zero_point_term_to_add_eV": {"r²SCAN+rVV10": -0.02}}, {"quantity": "largest rise", "definition": "Each method's own largest rise from one state to a later one, between the reactants and the products, among the states that it calculated. In r²SCAN+rVV10 it's from the path's start to the saddle.", "eV": {"r²SCAN+rVV10": 0.14, "HSE06-D3(BJ)": 0.2, "rev-vdW-DF2": 0.12, "RPBE": 0.25, "ωB97M-V": 0.18, "r²SCAN+rVV10 on a finer k-mesh": 0.14}, "agreement": "The slab's 4 methods with dispersion span 0.08 eV, or 57% of r²SCAN+rVV10's value.", "zero_point_term_to_add_eV": {"r²SCAN+rVV10": -0.01}}, {"quantity": "adsorption energy", "definition": "The energy of the path's start less that of the reactants apart. It's negative where the gas binds. That state is a chemically bound adduct, with P121–O109 formed. Only places near the reacting sites were searched.", "eV": {"r²SCAN+rVV10": -1.04, "HSE06-D3(BJ)": -1.27, "rev-vdW-DF2": -0.81, "RPBE": 0.09, "ωB97M-V": -0.94, "r²SCAN+rVV10 on a finer k-mesh": -1.04}, "agreement": "The slab's 4 methods with dispersion agree on the sign, and span 0.46 eV, or 44% of r²SCAN+rVV10's value. RPBE, without dispersion, has the opposite sign to r²SCAN+rVV10.", "zero_point_term_to_add_eV": {"r²SCAN+rVV10": 0.03}}, {"quantity": "reaction energy", "definition": "The energy of the path's end less that of the reactants apart. It's negative where the step releases energy. The product is the minimum in which this path ends, and may not be the lowest.", "eV": {"r²SCAN+rVV10": -3.71, "HSE06-D3(BJ)": -3.89, "rev-vdW-DF2": -3.29, "RPBE": -2.29, "ωB97M-V": -3.78, "r²SCAN+rVV10 on a finer k-mesh": -3.71}, "agreement": "The slab's 4 methods with dispersion agree on the sign, and span 0.60 eV, or 16% of r²SCAN+rVV10's value. RPBE, without dispersion, has the same sign as r²SCAN+rVV10.", "zero_point_term_to_add_eV": {"r²SCAN+rVV10": 0.04}}, {"quantity": "reaction energy to the lowest product found", "definition": "The same equation's energy, to the lowest product of a separate search over sites and conformers, which a learned potential proposed and DFT relaxed. No path to that product was calculated. This case's series take this value. Its route or site: P goes to a bridging O that isn't bonded to that Y atom. In it Y106 is bonded to O115, O80, O109, O111 and O88; O112 is bonded to P121, Y98, Y101 and Y94; P121 is bonded to O112, Cl124 and Cl123; Cl122 is bonded to Y103, Y99 and Y97. In that product the ligand is mainly on another metal atom than the reacting one.", "eV": {"r²SCAN+rVV10": -4.17, "HSE06-D3(BJ)": -4.32, "rev-vdW-DF2": -3.77, "RPBE": -2.83, "ωB97M-V": -4.26, "r²SCAN+rVV10 on a finer k-mesh": -4.17}, "agreement": "The slab's 4 methods with dispersion agree on the sign, and span 0.55 eV, or 13% of r²SCAN+rVV10's value. RPBE, without dispersion, has the same sign as r²SCAN+rVV10."}], "rate_constants": {"about": "log₁₀ of rates in s⁻¹ over one saddle at one site, by harmonic transition-state theory. Each takes its method's energies, and r²SCAN+rVV10's quantum vibrations of the atoms that the zero-point terms cover, with those under 50 cm⁻¹ raised to that. The spread is that of the methods with dispersion. It isn't the whole error, since tunnelling, other paths, anharmonic motion and the other atoms' entropy are left out. None is given where a barrier is too low for the theory, or from a molecule that the method binds by under 3kT. They haven't been checked against measurements, and aren't rates of growth or etching.", "tables": [{"of": "From the path's start over the saddle. The molecule can desorb instead, so this doesn't rank gases by how readily they react.", "rates": [{"celsius": 150, "log10_per_second": {"r²SCAN+rVV10": 10.9, "HSE06-D3(BJ)": 10.3, "rev-vdW-DF2": 11.3, "RPBE": null, "ωB97M-V": 10.5}, "spread_in_decades": 1.0}, {"celsius": 250, "log10_per_second": {"r²SCAN+rVV10": 11.2, "HSE06-D3(BJ)": 10.7, "rev-vdW-DF2": 11.5, "RPBE": null, "ωB97M-V": 10.9}, "spread_in_decades": 0.8}, {"celsius": 350, "log10_per_second": {"r²SCAN+rVV10": 11.5, "HSE06-D3(BJ)": 11.0, "rev-vdW-DF2": 11.7, "RPBE": null, "ωB97M-V": 11.2}, "spread_in_decades": 0.7}]}, {"of": "Backwards from the path's end over the saddle.", "rates": [{"celsius": 150, "log10_per_second": {"r²SCAN+rVV10": -20.9, "HSE06-D3(BJ)": -20.9, "rev-vdW-DF2": -18.4, "RPBE": -17.6, "ωB97M-V": -23.3}, "spread_in_decades": 4.9}, {"celsius": 250, "log10_per_second": {"r²SCAN+rVV10": -14.6, "HSE06-D3(BJ)": -14.5, "rev-vdW-DF2": -12.5, "RPBE": -11.9, "ωB97M-V": -16.5}, "spread_in_decades": 4.0}, {"celsius": 350, "log10_per_second": {"r²SCAN+rVV10": -10.2, "HSE06-D3(BJ)": -10.2, "rev-vdW-DF2": -8.5, "RPBE": -8.0, "ωB97M-V": -11.9}, "spread_in_decades": 3.4}]}]}, "notes": ["The ligand lands beside the reacting atom, on Y99, Y103 and Y97, and not Y106.", "The bond P121–O109 is already made at the path's start, so the reagent is chemically bound there. Any barrier on the way into that adduct is unknown."], "states": {"about": "All of these are r²SCAN+rVV10's, unless a key names another method. An atom's number is its place in the cell, and a bonded neighbour is any atom within about 1.3 times the sum of the covalent radii, which at a saddle can be a mere contact. Energies count from the surface before the step, with any arriving gas far away. An imaginary wavenumber is from DFT's curvature along a direction that the optimiser's model gave, so its size is a lower limit. A slab's gap and edges are those of the whole thin slab at its k-points, surface states and underside included, so they aren't the material's own. Where a molecule has no bound empty level, its LUMO is a state of its box. The dipole is the whole cell's, and is positive where its positive end is on top.", "in_order": [{"state": "the surface before the step", "is": "a minimum", "lengths_Å": {"O109–Y106": 2.24}, "bonded_neighbours_Å": {"Y106": "O115 2.18, O80 2.20, O111 2.24, O109 2.24, O88 2.40", "O109": "Y99 2.23, Y107 2.24, Y106 2.24"}, "bader_charges_e": {"Y106": 2.19, "O109": -1.48}, "gap_eV": {"r²SCAN+rVV10": 3.51, "HSE06-D3(BJ)": 4.38}, "band_edges_from_the_vacuum_eV": {"r²SCAN+rVV10": {"highest_filled": -5.7, "lowest_empty": -2.19}, "HSE06-D3(BJ)": {"highest_filled": -6.37, "lowest_empty": -1.99}}, "dipole_e_Å": 0.0}, {"state": "the arriving gas", "is": "a molecule of PCl₃", "lengths_Å": {"P121–Cl124": 2.06}, "bonded_neighbours_Å": {"P121": "Cl123 2.06, Cl122 2.06, Cl124 2.06", "Cl124": "P121 2.06"}, "bader_charges_e": {"P121": 1.64, "Cl124": -0.55}, "homo_lumo_gap_eV": {"r²SCAN+rVV10": 5.21, "HSE06-D3(BJ)": 6.04}}, {"state": "the path's start", "is": "a minimum", "energy_eV": -1.04, "lengths_Å": {"Cl124–Y106": 2.84, "P121–O109": 1.75, "P121–Cl124": 2.14, "O109–Y106": 2.4}, "bonded_neighbours_Å": {"Y106": "O115 2.11, O111 2.21, O80 2.23, O88 2.38, O109 2.40, Cl124 2.84", "O109": "P121 1.75, Y107 2.38, Y106 2.40, Y99 2.47", "P121": "O109 1.75, Cl122 2.13, Cl124 2.14, Cl123 2.32, Y99 2.94", "Cl124": "P121 2.14, Y106 2.84"}, "bader_charges_e": {"Y106": 2.2, "O109": -1.51, "P121": 1.59, "Cl124": -0.56, "sum over the atoms from the gas": -0.11}, "gap_eV": {"r²SCAN+rVV10": 2.84, "HSE06-D3(BJ)": 3.53}, "dipole_e_Å": -1.19, "other_bonds_since_the_reactants": "Y99–P121 and Y107–Cl122 formed"}, {"state": "the saddle", "is": "a saddle", "energy_eV": -0.89, "lengths_Å": {"Cl124–Y106": 2.87, "P121–O109": 1.72, "P121–Cl124": 2.29, "O109–Y106": 2.44}, "angles_deg": {"P121–Cl124–Y106": 89, "O109–Y106–Cl124": 62, "Cl124–P121–O109": 86, "Y106–O109–P121": 120}, "imaginary_wavenumber_per_cm": 76, "bonded_neighbours_Å": {"Y106": "O115 2.10, O111 2.22, O80 2.24, O88 2.37, O109 2.44, Cl124 2.87", "O109": "P121 1.72, Y107 2.42, Y106 2.44, Y99 2.45", "P121": "O109 1.72, Cl122 2.18, Cl123 2.29, Cl124 2.29", "Cl124": "P121 2.29, Y106 2.87"}, "bader_charges_e": {"Y106": 2.2, "O109": -1.52, "P121": 1.53, "Cl124": -0.58, "sum over the atoms from the gas": -0.14}, "gap_eV": {"r²SCAN+rVV10": 2.85, "HSE06-D3(BJ)": 3.68}, "dipole_e_Å": -1.17, "other_bonds_since_the_reactants": "Y107–Cl122 formed"}, {"state": "the path's end", "is": "a minimum", "energy_eV": -3.71, "lengths_Å": {"Cl124–Y106": 4.54, "P121–O109": 1.57, "P121–Cl124": 3.9, "O109–Y106": 2.56}, "bonded_neighbours_Å": {"Y106": "O115 2.08, O111 2.21, O80 2.22, O88 2.30, O109 2.56, Cl123 3.04", "O109": "P121 1.57, Y107 2.55, Y106 2.56, Y99 2.57", "P121": "O109 1.57, Cl123 2.12, Cl122 2.13", "Cl124": "Y99 2.82, Y103 2.96, Y97 2.97"}, "bader_charges_e": {"Y106": 2.18, "O109": -1.57, "P121": 1.83, "Cl124": -0.81, "sum over the atoms from the gas": -0.1}, "gap_eV": {"r²SCAN+rVV10": 3.49, "HSE06-D3(BJ)": 4.42}, "dipole_e_Å": -0.39, "other_bonds_since_the_reactants": "Y97–Cl124, Y99–Cl124, Y103–Cl124, Y106–Cl123 and Y107–Cl122 formed"}]}, "structures": {"about": "Positions in Å of the reacting groups and the atoms that hold them, with the vacuum along +z. The minima and saddles are r²SCAN+rVV10's. The slab is periodic in its plane, so two bonded atoms may be printed a cell apart.", "the path's start": "O80 9.27 3.36 11.08; O88 9.42 0.80 12.46; Y97 9.67 -3.42 12.78; Y99 7.41 -0.07 13.02; Y103 11.57 0.20 13.16; Y106 9.45 3.03 13.28; Y107 5.30 3.42 13.27; O109 7.27 2.24 13.89; O111 9.40 5.22 13.56; O115 11.43 2.37 13.65; P121 7.25 1.53 15.48; Cl122 5.79 2.95 16.11; Cl123 7.16 0.64 17.62; Cl124 9.06 2.52 16.04", "the saddle": "O80 9.26 3.36 11.09; O88 9.42 0.80 12.40; Y97 9.67 -3.42 12.78; Y99 7.43 -0.08 13.00; Y103 11.55 0.21 13.17; Y106 9.44 3.00 13.29; Y107 5.29 3.44 13.27; O109 7.23 2.17 13.94; O111 9.38 5.19 13.58; O115 11.42 2.40 13.60; P121 6.97 1.55 15.53; Cl122 6.06 3.46 16.03; Cl123 7.05 1.21 17.79; Cl124 9.25 1.41 15.68", "the path's end": "O80 9.28 3.39 11.09; O88 9.40 0.89 12.42; Y97 9.68 -3.33 12.88; Y99 7.54 -0.23 13.06; Y103 11.50 0.14 13.28; Y106 9.49 3.03 13.27; Y107 5.24 3.46 13.23; O109 7.24 2.12 14.08; O111 9.38 5.22 13.58; O115 11.41 2.37 13.72; P121 7.13 1.88 15.63; Cl122 5.91 3.52 16.20; Cl123 9.00 2.66 16.24; Cl124 9.42 -1.19 14.92"}, "notes_on_the_results": {"doubts": ["One of the potential's lowest adsorbed complexes reacted as DFT relaxed it, by this step or another, so there may be a way with no barrier.", "DFT also followed a path whose top lies 0.21 eV lower. It was passed over for a side reaction or for its product, so there may be an easier way.", "The scan of the way into the adduct rose to about the highest given state's energy or above, and the way in from beyond its end wasn't calculated. So a higher saddle further out isn't ruled out."]}, "run_times": ["search for a molecule's low forms with the learned potential OrbMol-v2 (4 atoms): 13 s on 8 vCPUs (Intel Xeon).", "search for the step's paths with the learned potential PET-MAD and D3(BJ) (124 atoms): 5,603 s on 16 vCPUs (Intel Xeon).", "r²SCAN+rVV10 relaxation, with the learned potential PET-MAD choosing the steps, 9 runs (120 to 124 atoms): 69 to 337 s each on 16 vCPUs (AMD EPYC, AMD EPYC 9755, Intel Xeon, Intel Xeon 6975P-C, Intel Xeon Platinum 8259CL).", "r²SCAN+rVV10 single point, with a search for lower electronic states, 14 runs (120 to 124 atoms): 107 to 775 s each on 16 vCPUs (AMD EPYC, AMD EPYC 9755, Intel Xeon, Intel Xeon 6975P-C, Intel Xeon Platinum 8259CL).", "r²SCAN+rVV10 relaxation of a molecule in the DFT code, with the learned potential PET-MAD choosing the steps (4 atoms): 23 s on 8 vCPUs (AMD EPYC).", "r²SCAN+rVV10 single point of a molecule in the DFT code, with a search for lower electronic states, 2 runs (4 atoms): 28 to 32 s each on 8 vCPUs (AMD EPYC, AMD EPYC 9755).", "r²SCAN+rVV10 search for saddles and their ends in the DFT code, with the learned potential PET-MAD choosing the steps, 2 runs (124 atoms): 1,269 to 13,463 s each on 16 vCPUs (Intel Xeon 6975P-C, Intel Xeon Platinum 8259CL).", "search for the lowest product with the learned potential PET-MAD and D3(BJ) (124 atoms): 402 s on 16 vCPUs (AMD EPYC).", "rev-vdW-DF2 single point, with a search for lower electronic states, 2 runs (120 to 124 atoms): 100 to 136 s each on 16 vCPUs (AMD EPYC 9755, Intel Xeon).", "RPBE single point, with a search for lower electronic states, 2 runs (120 to 124 atoms): 59 to 101 s each on 16 vCPUs (Intel Xeon, Intel Xeon 6975P-C).", "HSE06-D3(BJ) single point, with a search for lower electronic states, 2 runs (120 to 124 atoms): 19 to 23 s each on one H100.", "ωB97M-V single point, with a search for lower electronic states, 2 runs (120 to 124 atoms): 40 to 59 s each on one H100.", "rev-vdW-DF2 single point of a molecule in the DFT code, with a search for lower electronic states (4 atoms): 19 s on 8 vCPUs (Intel Xeon).", "RPBE single point of a molecule in the DFT code, with a search for lower electronic states (4 atoms): 11 s on 8 vCPUs (Intel Xeon).", "HSE06-D3(BJ) single point of a molecule in the DFT code, with a search for lower electronic states (4 atoms): 16 s on 8 vCPUs (AMD EPYC).", "ωB97M-V single point of a molecule in the DFT code, with a search for lower electronic states (4 atoms): 55 s on 8 vCPUs (Intel Xeon).", "rev-vdW-DF2 single points on 3 structures in the DFT code, with a search for lower electronic states (124 atoms): 303 s on 16 vCPUs (Intel Xeon 6975P-C).", "RPBE single points on 3 structures in the DFT code, with a search for lower electronic states (124 atoms): 255 s on 16 vCPUs (AMD EPYC 9755).", "HSE06-D3(BJ) single points on 3 structures in the DFT code, with a search for lower electronic states (124 atoms): 65 s on one H100.", "ωB97M-V single points on 3 structures in the DFT code, with a search for lower electronic states (124 atoms): 175 s on one H100.", "r²SCAN+rVV10 single points on 3 structures in the DFT code, with a search for lower electronic states (124 atoms): 1,991 s on 16 vCPUs (AMD EPYC 9755).", "r²SCAN+rVV10 force constants by finite differences in the DFT code, 4 runs (120 to 124 atoms): 819 to 1,593 s each on 16 vCPUs (AMD EPYC 9755, Intel Xeon 6975P-C).", "r²SCAN+rVV10 force constants by finite differences in the DFT code (4 atoms): 55 s on 8 vCPUs (AMD EPYC)."]}